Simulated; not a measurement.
{"material": "Bi on In₂AsP(110)", "family": "semiconductors under one contact", "design": {"semiconductor": "In2AsP", "face": "(110)", "contact": "Bi"}, "name": "Bi on In₂AsP(110)", "semiconductor": "In2AsP", "semiconductor_face": "(110)", "contact": "Bi", "contact_structure": "arsenic type", "contact_space_group": "R-3m", "spin": "none, so any magnetic order is left out", "terminating_element": null, "segregated_element": null, "method": "Periodic cells of alternating semiconductor and contact, each with two interfaces and its own orientation of the contact, which takes the strain. The learned potential PET-MAD chose each cell's endings and arrangement. Our DFT code then relaxed all but the semiconductor's middle in r²SCAN (PAW, 480 eV). A barrier joins r²SCAN's Fermi level to the bulk's HSE06 band edges through the electrostatic potential in that middle, with spin–orbit coupling in the valence edge. It and the interface energy are means of the cell's two interfaces. The interface energy is against the bulk semiconductor and the strained contact, whose strain energy is the learned potential's, at the chemical potentials given, which are in the middle of any range that is left free, and against the pure element for any added atoms. That with no reservoir has each cell at the potentials that favour it least, of those that the two crystals allow with the difference between the two mixed elements held as given. A relaxation has settled once its forces are under 0.12 eV/Å and the next step promises under 0.03 eV, or once they are under 0.35 eV/Å and two steps have gained under 0.03 eV.", "check_against_measurements": {"summary": "The calculated electron barriers were compared with 84 published values, for cleanly laid metals and a few silicides on 16 semiconductors, and their difference between two semiconductors under one contact was 0.42 eV off (root mean square), or 0.38 eV without two partly finished cases. Diamond, SiC, GaN and ZnO were then set aside, as their barriers had been 0.6 to 1.2 eV off in separate checks of changing the contact, and on the other eleven it was 0.30 eV off, against 0.58 eV for predicting none, with barriers that were 0.16 eV too low on average, and nearly 0.4 eV on ZnS, ZnTe and CdTe. The difference between two contacts on one III–V crystal was worse than predicting none, and so was that between two nitrides or other such compounds on Si or Ge. On Ge, counting a later comparison, six of the seven contacts that were calculated under 0.35 eV measure 0.49 to 0.60. The ordered alloys, InAs, GaSb, AlSb, AlP, BP, BAs, BeTe, CdSe, the polar faces of CdS, compound contacts on any of these but Si and Ge, hole barriers, interface energies and the effect of changing the face are unchecked.", "properties": {"electron barrier": {"bar": "missed, with an error in a change of 0.42 eV, against a bar of 0.40 and 1.50 for predicting no change, once two partly finished cases are counted", "least_change_taken_as_resolved": "0.45 eV"}}, "failed": {"a barrier's change between two contacts on one III–V crystal": "an error in a change of 0.22 eV, against a bar of 0.40 and 0.17 for predicting no change", "a barrier's change between two nitrides or other such compounds on Si or Ge": "an error in a change of 0.36 eV, against a bar of 0.40 and 0.26 for predicting no change"}}, "notes": ["with one cell, the barrier is that of the arrangement found, and another search could give a different one", "arsenic's chemical potential is against its layers as r²SCAN relaxed them, which lie much further apart than in grey arsenic", "every interface is clean and at 0 K; the search lets the outer 3 to 4 Å of each crystal mix, which for a reactive metal can take up most or all of the contact, as that may be only 11 Å thick", "the search is short and can miss the lowest arrangement, and the barriers have no image lowering or band bending", "the k-mesh is shifted to leave out the zone's centre, so states at a band's very edge aren't sampled; a negative barrier means that the Fermi level lies in the band, and its size is rough", "VASP supplied the band edges' small steps from the k-mesh to the true extrema, and the spin–orbit shift", "the two mixed elements' chemical potentials differ as the energies of formation of InAs and InP do, or as nearly as the contact allows", "In₂AsP is an ordered crystal, which stands for the alloy with equal parts"], "caution": "Some of these results are doubtful; see the notes after them.", "electron_barrier_eV": 0.06, "hole_barrier_eV": 0.69, "hse06_band_gap_eV": 0.75, "interface_energy_J_per_m2": 0.57, "interface_energy_with_no_reservoir_J_per_m2": 0.57, "values_are": "means over the cells", "cells_without_a_result": 0, "barrier_standard_error_eV": 0.14, "barrier_standard_error_is": "from the 0.14 eV by which such a contact's cells usually scatter", "chemical_potentials_against_the_elements_eV": {"In": -0.37, "As": -0.39, "P": -0.37, "Bi": 0.0}, "cells": [{"contact_face": "(10-11)", "contact_strains_percent": [6.0, -2.1], "area_angstrom2": 102.0, "formula": "As24Bi40In48P24", "electron_barrier_eV": 0.06, "hole_barrier_eV": 0.69, "interface_energy_J_per_m2": 0.57, "k_mesh": [4, 2, 1], "largest_force_eV_per_angstrom": 0.045, "relaxation_settled": true, "thickest_mixed_layer_angstrom": 0.0, "contact_atoms": 40, "contact_atoms_over_3.6_angstrom_from_the_semiconductors": 24, "structure_from_the_learned_potential": {"lattice_angstrom": [[-8.496, 0.0, 0.0], [-4.248, -12.002, 0.0], [2.27, 3.818, 40.95]], "species": ["Bi", "Bi", "Bi", "Bi", "Bi", "Bi", "Bi", "Bi", "Bi", "Bi", "Bi", "In", "In", "In", "P", "In", "P", "P", "P", "As", "As", "As", "In", "In", "As", "In", "In", "In", "In", "In", "P", "P", "P", "In", "P", "As", "As", "As", "As", "In", "In", "In", "In", "In", "P", "In", "P", "In", "P", "In", "P", "As", "As", "As", "As", "In", "In", "In", "In", "In", "P", "In", "P", "In", "P", "In", "P", "As", "As", "As", "As", "In", "In", "In", "In", "In", "P", "In", "P", "In", "P", "In", "P", "In", "In", "As", "As", "As", "In", "In", "As", "P", "In", "In", "In", "P", "In", "P", "P", "As", "In", "As", "As", "As", "In", "In", "In", "Bi", "Bi", "Bi", "Bi", "Bi", "Bi", "Bi", "Bi", "Bi", "Bi", "Bi", "Bi", "Bi", "Bi", "Bi", "Bi", "Bi", "Bi", "Bi", "Bi", "Bi", "Bi", "Bi", "Bi", "Bi", "Bi", "Bi", "Bi", "Bi"], "cartesian_positions_angstrom": [[-6.716, -5.361, -15.718], [-2.886, -3.206, -15.822], [-6.285, -10.804, -15.898], [-11.778, -11.814, -15.417], [-3.854, -6.032, -14.916], [-4.34, -0.65, -14.781], [-8.707, -7.488, -14.308], [-6.73, -3.059, -13.711], [-11.204, -9.322, -13.751], [-6.04, -8.779, -13.541], [-1.204, -2.482, -13.321], [-4.164, -5.763, -11.969], [-4.253, -0.09, -11.867], [-8.525, -6.084, -11.731], [-6.414, -4.587, -11.564], [-0.163, -0.057, -11.587], [-1.971, -4.396, -11.561], [-6.457, -10.514, -11.572], [-10.698, -10.712, -11.565], [-4.211, -7.417, -9.776], [-4.231, -1.511, -9.62], [-8.518, -7.544, -9.557], [-6.353, -3.068, -9.498], [-10.66, -9.068, -9.555], [-8.487, -1.54, -9.444], [-6.335, -8.985, -9.508], [-2.115, -3.061, -9.408], [-4.252, -6.015, -7.497], [-8.49, -11.952, -7.462], [-8.497, -5.968, -7.438], [-6.359, -4.537, -7.414], [-10.614, -10.492, -7.43], [-6.359, -10.486, -7.432], [-4.236, -11.915, -7.385], [-2.141, -4.556, -7.373], [-8.496, -7.501, -5.309], [-4.248, -7.501, -5.309], [-4.248, -1.5, -5.309], [-8.496, -1.5, -5.309], [-10.62, -9.049, -5.309], [-6.372, -9.049, -5.309], [-6.372, -3.048, -5.309], [-2.124, -3.048, -5.309], [-8.496, -5.954, -3.186], [-10.62, -10.502, -3.186], [-4.248, -5.954, -3.186], [-6.372, -10.502, -3.186], [-8.496, -11.955, -3.186], [-6.372, -4.501, -3.186], [-4.248, -11.955, -3.186], [-2.124, -4.501, -3.186], [-8.496, -7.501, -1.062], [-4.248, -7.501, -1.062], [-4.248, -1.5, -1.062], [-8.496, -1.5, -1.062], [-10.62, -9.049, -1.062], [-6.372, -9.049, -1.062], [-6.372, -3.048, -1.062], [-2.124, -3.048, -1.062], [-8.496, -5.954, 1.062], [-10.62, -10.502, 1.062], [-4.248, -5.954, 1.062], [-6.372, -10.502, 1.062], [-8.496, -11.955, 1.062], [-6.372, -4.501, 1.062], [-4.248, -11.955, 1.062], [-2.124, -4.501, 1.062], [-8.496, -7.501, 3.186], [-4.248, -7.501, 3.186], [-4.248, -1.5, 3.186], [-8.496, -1.5, 3.186], [-10.62, -9.049, 3.186], [-6.372, -9.049, 3.186], [-6.372, -3.048, 3.186], [-2.124, -3.048, 3.186], [-8.496, -5.954, 5.309], [-10.62, -10.502, 5.309], [-4.248, -5.954, 5.309], [-6.372, -10.502, 5.309], [-8.496, -11.955, 5.309], [-6.372, -4.501, 5.309], [-4.248, -11.955, 5.309], [-2.124, -4.501, 5.309], [-6.402, -9.02, 7.393], [-10.611, -9.027, 7.412], [-4.257, -7.503, 7.423], [-4.253, -1.53, 7.432], [-8.481, -1.514, 7.433], [-2.117, -3.056, 7.438], [-6.372, -3.074, 7.446], [-8.506, -7.461, 7.465], [-6.418, -10.564, 9.431], [-4.232, -11.87, 9.481], [-4.293, 0.002, 9.56], [-4.248, -5.961, 9.545], [-10.592, -10.467, 9.542], [-8.481, -5.926, 9.614], [-2.128, -4.51, 9.578], [-6.363, -4.491, 9.614], [-4.204, -7.683, 11.541], [-6.373, -9.22, 11.562], [-8.586, -1.392, 11.584], [-8.376, -7.498, 11.722], [-4.355, -1.532, 11.718], [-2.185, -3.042, 11.679], [-10.473, -9.11, 11.733], [-6.532, -3.05, 11.76], [-4.653, -5.886, 13.527], [-8.471, -0.408, 14.165], [-7.502, -6.899, 14.35], [-4.179, -0.501, 14.298], [-6.369, -10.315, 14.295], [-10.538, -10.348, 14.392], [-1.825, -3.653, 14.574], [-7.311, -3.865, 14.584], [-2.428, -6.6, 15.484], [-7.734, -6.796, 17.731], [-3.563, -9.184, 17.627], [-7.93, -11.583, 17.672], [-7.912, -1.922, 17.584], [-3.444, -4.575, 17.628], [-4.971, -6.898, 19.199], [-9.293, -9.148, 19.083], [-5.189, -11.648, 19.132], [-5.256, -1.86, 19.139], [-9.191, -4.393, 19.09], [-6.405, -9.018, 21.446], [-10.443, -11.776, 21.337], [-1.871, -1.951, 21.418], [-6.299, -4.332, 21.488], [-2.166, -6.707, 21.295], [-3.58, -9.178, 22.673], [-7.664, -11.656, 22.828], [-7.665, -1.946, 22.977], [-3.579, -4.411, 22.926], [-8.006, -6.755, 22.92]]}, "structure_relaxed_in_r2scan": {"lattice_angstrom": [[-8.496, 0.0, 0.0], [-4.248, -12.002, 0.0], [2.004, 3.817, 40.886]], "species": ["Bi", "Bi", "Bi", "Bi", "Bi", "Bi", "Bi", "Bi", "Bi", "Bi", "Bi", "In", "In", "In", "P", "In", "P", "P", "P", "As", "As", "As", "In", "In", "As", "In", "In", "In", "In", "In", "P", "P", "P", "In", "P", "As", "As", "As", "As", "In", "In", "In", "In", "In", "P", "In", "P", "In", "P", "In", "P", "As", "As", "As", "As", "In", "In", "In", "In", "In", "P", "In", "P", "In", "P", "In", "P", "As", "As", "As", "As", "In", "In", "In", "In", "In", "P", "In", "P", "In", "P", "In", "P", "In", "In", "As", "As", "As", "In", "In", "As", "P", "In", "In", "In", "P", "In", "P", "P", "As", "In", "As", "As", "As", "In", "In", "In", "Bi", "Bi", "Bi", "Bi", "Bi", "Bi", "Bi", "Bi", "Bi", "Bi", "Bi", "Bi", "Bi", "Bi", "Bi", "Bi", "Bi", "Bi", "Bi", "Bi", "Bi", "Bi", "Bi", "Bi", "Bi", "Bi", "Bi", "Bi", "Bi"], "cartesian_positions_angstrom": [[-6.859, -5.166, -15.768], [-2.814, -3.333, -15.749], [-6.481, -10.9, -15.874], [-12.111, -11.814, -14.943], [-4.04, -6.063, -14.951], [-4.421, -0.796, -14.793], [-8.637, -7.444, -14.297], [-6.809, -3.045, -13.611], [-11.192, -9.15, -13.666], [-6.072, -8.896, -13.604], [-1.373, -2.602, -13.19], [-4.227, -5.83, -11.984], [-4.196, -0.061, -11.909], [-8.549, -6.142, -11.679], [-6.468, -4.628, -11.538], [0.011, 0.087, -11.887], [-2.039, -4.525, -11.507], [-6.394, -10.522, -11.56], [-10.559, -10.565, -11.518], [-4.216, -7.428, -9.746], [-4.246, -1.502, -9.653], [-8.48, -7.563, -9.486], [-6.393, -3.039, -9.515], [-10.634, -9.038, -9.475], [-8.493, -1.462, -9.656], [-6.307, -9.024, -9.483], [-2.104, -3.029, -9.441], [-4.246, -5.995, -7.499], [-8.491, -11.971, -7.482], [-8.481, -5.944, -7.428], [-6.354, -4.507, -7.417], [-10.624, -10.523, -7.399], [-6.352, -10.522, -7.411], [-4.236, -11.978, -7.465], [-2.127, -4.527, -7.386], [-8.496, -7.501, -5.309], [-4.248, -7.501, -5.309], [-4.248, -1.5, -5.309], [-8.496, -1.5, -5.309], [-10.62, -9.049, -5.309], [-6.372, -9.049, -5.309], [-6.372, -3.048, -5.309], [-2.124, -3.048, -5.309], [-8.496, -5.954, -3.186], [-10.62, -10.502, -3.186], [-4.248, -5.954, -3.186], [-6.372, -10.502, -3.186], [-8.496, -11.955, -3.186], [-6.372, -4.501, -3.186], [-4.248, -11.955, -3.186], [-2.124, -4.501, -3.186], [-8.496, -7.501, -1.062], [-4.248, -7.501, -1.062], [-4.248, -1.5, -1.062], [-8.496, -1.5, -1.062], [-10.62, -9.049, -1.062], [-6.372, -9.049, -1.062], [-6.372, -3.048, -1.062], [-2.124, -3.048, -1.062], [-8.496, -5.954, 1.062], [-10.62, -10.502, 1.062], [-4.248, -5.954, 1.062], [-6.372, -10.502, 1.062], [-8.496, -11.955, 1.062], [-6.372, -4.501, 1.062], [-4.248, -11.955, 1.062], [-2.124, -4.501, 1.062], [-8.496, -7.501, 3.186], [-4.248, -7.501, 3.186], [-4.248, -1.5, 3.186], [-8.496, -1.5, 3.186], [-10.62, -9.049, 3.186], [-6.372, -9.049, 3.186], [-6.372, -3.048, 3.186], [-2.124, -3.048, 3.186], [-8.496, -5.954, 5.309], [-10.62, -10.502, 5.309], [-4.248, -5.954, 5.309], [-6.372, -10.502, 5.309], [-8.496, -11.955, 5.309], [-6.372, -4.501, 5.309], [-4.248, -11.955, 5.309], [-2.124, -4.501, 5.309], [-6.396, -9.019, 7.4], [-10.6, -9.024, 7.418], [-4.25, -7.504, 7.417], [-4.245, -1.53, 7.427], [-8.473, -1.511, 7.434], [-2.108, -3.057, 7.452], [-6.363, -3.072, 7.453], [-8.498, -7.457, 7.463], [-6.396, -10.57, 9.429], [-4.209, -11.88, 9.496], [-4.272, -0.0, 9.555], [-4.23, -5.96, 9.542], [-10.568, -10.467, 9.539], [-8.461, -5.918, 9.613], [-2.111, -4.498, 9.601], [-6.343, -4.48, 9.62], [-4.18, -7.704, 11.514], [-6.358, -9.221, 11.569], [-8.551, -1.397, 11.607], [-8.357, -7.492, 11.724], [-4.314, -1.515, 11.721], [-2.154, -3.056, 11.739], [-10.452, -9.123, 11.742], [-6.487, -3.055, 11.793], [-4.628, -5.866, 13.452], [-8.454, -0.386, 14.179], [-7.47, -6.837, 14.316], [-4.188, -0.466, 14.298], [-6.354, -10.288, 14.313], [-10.534, -10.281, 14.416], [-1.767, -3.591, 14.641], [-7.246, -3.851, 14.614], [-2.424, -6.484, 15.453], [-7.802, -6.818, 17.704], [-3.671, -9.245, 17.634], [-7.969, -11.482, 17.65], [-7.976, -1.911, 17.581], [-3.534, -4.675, 17.696], [-5.07, -6.958, 19.238], [-9.387, -9.121, 19.138], [-5.188, -11.598, 19.129], [-5.246, -1.805, 19.034], [-9.255, -4.426, 19.114], [-6.332, -9.011, 21.514], [-10.569, -11.88, 21.287], [-2.013, -2.068, 21.391], [-6.321, -4.444, 21.486], [-2.009, -6.713, 21.489], [-3.49, -9.221, 22.734], [-7.798, -11.693, 22.728], [-7.776, -2.067, 22.971], [-3.529, -4.374, 22.942], [-7.752, -6.701, 23.088]]}}], "notes_on_the_results": {"notes": ["at electron barriers under 0.10 eV the Fermi level is inside r²SCAN's own conduction band, whose electrons may hold the barrier up"]}, "run_times": ["structure search with the learned potential PET-MAD (136 atoms): 778 s on 16 vCPUs (AMD EPYC).", "r²SCAN relaxation in our DFT code (136 atoms): 270 s on 16 vCPUs (AMD EPYC).", "r²SCAN single point in our DFT code (136 atoms): 1,410 s on 16 vCPUs (AMD EPYC)."]}